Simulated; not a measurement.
{"material": "RuAl(110) on CaF₂(111) (fluorite structure)", "family": "metal films on oxides and halides", "design": {"metal": "RuAl(110)", "substrate": "CaF2(111)"}, "interface": "RuAl(110) on CaF₂(111) (fluorite structure)", "metal_structure": "caesium chloride", "model": "A clean film on a clean face, at 0 K. It is strained to a common cell with at least six of its atoms to a layer, and never to a smaller one or a multiple of that, even where the two lattices match, so it usually meets the face at many different sites. The work of adhesion is the work to part them, or twice the metal's surface energy if that is less. The contact angle follows from it by the Young–Dupré equation.", "method": "r²SCAN+rVV10 with PAW at 450 eV, in the DFT code. The learned potential PET-MAD searched for the face's reconstruction and the film's placing, and DFT relaxed the lowest that it found, with the ceramic's lower half held and the film's outer layers rigid. There is no dipole correction. Each material's crystal and surface energy, and an insulator's band edges, were calculated once beforehand, and aren't among this design's timed runs.", "check_against_measurements": {"summary": "The work of adhesion was compared with published wetting, mostly read at second hand (Harding 1970, Ogino 1973, Li 1992, Gladkikh 2015, and others). Nearly all is of liquid drops, whose works were divided by 0.78, the median ratio of the liquids' measured tensions to the calculated surface energies. On 46 pairs, changes were 0.73 J/m² off, against 0.84 for predicting none, but changes of substrate alone were no better than predicting none, and Fe, Co and Ni on silica came out about 1 J/m² too low. So the least change is supported only for a change of metal. A single contact angle, fitted to all pairs, does better, at 0.60. Pairs that reacted in the laboratory were left out, though some are allowed here, such as Ti on MgO. The angle was not scored, and the height and the barrier are unchecked. Three pairs that were found later, on Y₂O₃ and BaTiO₃, were missed by 0.4 to 0.6 J/m², and leave those figures nearly as they are. Only 16 of the listed crystals were compared, so the rest are unchecked, as are films of Sb, Bi and compounds.", "properties": {"work of adhesion": {"bar": "missed, with an error in a change of 0.73 J/m² where at most 0.45 was allowed, and 73% of signs right where 80% were needed", "least_change_taken_as_resolved": "0.8 J/m²"}}, "failed": {"a work of adhesion's change between two substrates": "an error in a change of 0.68 J/m², against a bar of 0.45 and 0.60 for predicting no change"}}, "warnings": ["The film is perfectly ordered, and none of its elements is let gather at a face. Its contact angle is only formal."], "caution": "Some of these results are doubtful; see the notes after them.", "work_of_adhesion_J_per_m2": 0.45, "work_to_part_J_per_m2": 0.45, "work_to_part_before_sides_relax_J_per_m2": 0.61, "work_to_part_by_PET_MAD_J_per_m2": 0.45, "given_back_as_sides_relax_J_per_m2": {"film": 0.06, "ceramic": 0.1}, "contact_angle_degrees": 146, "metal_surface_energy_J_per_m2": 2.7, "ceramic_surface_energy_mean_of_both_faces_J_per_m2": 0.6, "first_layer_above_highest_ceramic_atom_angstrom": 2.13, "first_layer_to_nearest_ceramic_atom": {"Al–F": {"least_angstrom": 1.95, "mean_angstrom": 2.96, "film_atoms": 8, "film_atoms_near_the_least": 1, "near_means_within_angstrom": 0.35}, "Al–Ca": {"least_angstrom": 3.46, "mean_angstrom": 3.64, "film_atoms": 8, "film_atoms_near_the_least": 7, "near_means_within_angstrom": 0.35}, "Ru–F": {"least_angstrom": 2.44, "mean_angstrom": 2.91, "film_atoms": 8, "film_atoms_near_the_least": 3, "near_means_within_angstrom": 0.35}, "Ru–Ca": {"least_angstrom": 3.39, "mean_angstrom": 3.61, "film_atoms": 8, "film_atoms_near_the_least": 7, "near_means_within_angstrom": 0.35}}, "in_the_top_angstrom_of_a_cell_of_the_bare_face": "1 F and 1 Ca", "area_angstrom2": 101.6, "film_principal_strains": [0.0345, -0.0204], "angle_as_laid_between_film_shortest_in_plane_bond_and_face_shortest_repeat_degrees": 8.9, "k_mesh": [3, 3, 1], "electron_barrier_with_HSE06_edges_eV": 3.71, "ceramic_HSE06_gap_on_its_mesh_eV": 9.53, "barrier_range_over_the_middle_atoms_eV": 0.15, "barrier_definition": "The bulk's HSE06 conduction edge, lined up on the electrostatic potential at the slab's middle atoms, less the slab's r²SCAN+rVV10 Fermi level. The range is the span of those atoms' line-ups. That span is between single sites of a thin, relaxed slab, and isn't the mean's error. In 173 test designs the innermost atoms alone moved the mean by at most about 0.25 eV.", "bulk_HSE06_and_r2SCAN_edges_seconds_on_16_CPUs": 4, "crystals": ["RuAl is indexed in Pm-3m, with a = 2.977 Å, as DFT relaxed it. It started from the Crystallography Open Database's entry 1527371, which PET-MAD relaxed first."], "structure_relaxed_by_PET_MAD": {"cell_angstrom": [[7.66, 6.633, 0.0], [-7.66, 6.633, 0.0], [0.0, 0.0, 27.534]], "elements": ["F", "F", "F", "F", "F", "F", "F", "F", "Ca", "Ca", "Ca", "Ca", "Ca", "Ca", "Ca", "Ca", "F", "F", "F", "F", "F", "F", "F", "F", "F", "F", "F", "F", "F", "F", "F", "F", "Ca", "Ca", "Ca", "Ca", "Ca", "Ca", "Ca", "Ca", "F", "F", "F", "F", "F", "F", "F", "F", "F", "F", "F", "F", "F", "F", "F", "F", "Ca", "Ca", "Ca", "Ca", "Ca", "Ca", "Ca", "Ca", "F", "F", "F", "F", "F", "F", "F", "F", "Al", "Al", "Al", "Al", "Al", "Al", "Al", "Al", "Ru", "Ru", "Ru", "Ru", "Ru", "Ru", "Ru", "Ru", "Al", "Al", "Al", "Al", "Al", "Al", "Al", "Al", "Ru", "Ru", "Ru", "Ru", "Ru", "Ru", "Ru", "Ru", "Al", "Al", "Al", "Al", "Al", "Al", "Al", "Al", "Ru", "Ru", "Ru", "Ru", "Ru", "Ru", "Ru", "Ru", "Al", "Al", "Al", "Al", "Al", "Al", "Al", "Al", "Ru", "Ru", "Ru", "Ru", "Ru", "Ru", "Ru", "Ru"], "positions_angstrom": [[0.004, 8.845, 5.5], [-5.74, 5.528, 5.5], [1.919, 5.528, 5.5], [3.834, 8.845, 5.5], [-1.91, 5.528, 5.5], [-3.825, 8.845, 5.5], [5.749, 5.528, 5.5], [0.004, 2.212, 5.5], [-1.914, 7.737, 6.313], [0.001, 11.054, 6.313], [0.001, 4.42, 6.313], [1.916, 7.737, 6.313], [-3.828, 4.42, 6.313], [-5.743, 7.737, 6.313], [3.831, 4.42, 6.313], [5.746, 7.737, 6.313], [-3.827, 6.633, 7.116], [-1.912, 9.95, 7.116], [-1.912, 3.316, 7.116], [0.002, 6.633, 7.116], [1.917, 9.95, 7.116], [-7.657, 6.633, 7.116], [1.917, 3.316, 7.116], [3.832, 6.633, 7.116], [-1.914, 7.739, 8.659], [0.001, 11.056, 8.659], [0.001, 4.422, 8.659], [1.916, 7.739, 8.659], [-3.829, 4.422, 8.659], [-5.744, 7.739, 8.659], [3.83, 4.422, 8.659], [5.745, 7.739, 8.659], [-3.83, 6.633, 9.454], [-1.915, 9.95, 9.454], [-1.915, 3.317, 9.454], [0.0, 6.633, 9.454], [1.915, 9.95, 9.454], [0.0, 0.0, 9.454], [1.915, 3.317, 9.454], [3.83, 6.633, 9.454], [-0.035, 8.818, 10.319], [-5.738, 5.518, 10.281], [1.914, 5.558, 10.33], [3.86, 8.826, 10.315], [-1.893, 5.549, 10.33], [-3.837, 8.844, 10.31], [5.725, 5.553, 10.318], [0.008, 2.202, 10.288], [-3.839, 6.611, 11.868], [-1.979, 10.014, 11.892], [-1.877, 3.361, 11.886], [0.031, 6.584, 12.003], [1.906, 9.91, 11.819], [0.023, 13.218, 11.841], [1.915, 3.377, 11.876], [3.802, 6.627, 11.963], [-0.038, 8.871, 12.616], [-5.756, 5.487, 12.588], [1.907, 5.539, 12.666], [3.883, 8.868, 12.605], [-1.96, 5.544, 12.669], [-3.838, 8.83, 12.638], [5.762, 5.559, 12.625], [0.057, 2.15, 12.575], [-1.92, 7.774, 13.39], [-0.007, 11.0, 13.435], [0.008, 4.177, 13.707], [1.979, 7.954, 13.645], [-3.934, 4.39, 13.408], [-5.706, 7.764, 13.401], [3.695, 4.415, 13.66], [5.871, 7.756, 13.392], [-3.658, 6.866, 15.842], [3.077, 4.323, 15.652], [0.171, 3.527, 15.64], [-0.762, 7.69, 15.811], [-1.722, 11.812, 15.919], [2.08, 8.51, 15.608], [-6.533, 6.013, 15.856], [-2.7, 2.717, 15.884], [-4.529, 4.407, 15.639], [-5.606, 8.47, 15.653], [-0.888, 0.989, 15.676], [-1.712, 5.245, 15.856], [-2.666, 9.32, 15.776], [1.137, 6.003, 15.839], [0.172, 10.17, 15.696], [4.004, 6.837, 15.83], [-3.197, 4.764, 17.832], [-4.16, 8.909, 17.792], [-7.008, 8.095, 17.765], [-0.286, 5.612, 17.881], [-1.234, 9.757, 17.826], [2.569, 6.426, 17.859], [1.625, 10.585, 17.766], [5.45, 7.273, 17.844], [-5.093, 6.426, 17.873], [1.607, 3.918, 17.793], [-1.239, 3.12, 17.848], [-2.212, 7.274, 17.867], [-3.2, 11.379, 17.848], [0.685, 8.126, 17.826], [-0.293, 12.256, 17.892], [3.504, 8.921, 17.843], [-3.653, 6.847, 19.929], [3.05, 4.359, 19.929], [0.177, 3.53, 19.929], [-0.78, 7.676, 19.929], [-1.738, 11.822, 19.929], [2.092, 8.505, 19.929], [-6.525, 6.018, 19.929], [-2.695, 2.701, 19.929], [-4.61, 4.359, 19.929], [-5.568, 8.505, 19.929], [-0.78, 1.043, 19.929], [-1.738, 5.189, 19.929], [-2.695, 9.334, 19.929], [1.135, 6.018, 19.929], [0.177, 10.164, 19.929], [4.007, 6.847, 19.929], [-3.174, 4.774, 22.034], [-4.131, 8.92, 22.034], [-7.004, 8.091, 22.034], [-0.302, 5.603, 22.034], [-1.259, 9.749, 22.034], [2.571, 6.432, 22.034], [1.613, 10.578, 22.034], [5.443, 7.262, 22.034], [-5.089, 6.432, 22.034], [1.613, 3.945, 22.034], [-1.259, 3.116, 22.034], [-2.216, 7.262, 22.034], [-3.174, 11.407, 22.034], [0.656, 8.091, 22.034], [-0.302, 12.237, 22.034], [3.528, 8.92, 22.034]]}, "structure_relaxed_by_DFT": {"cell_angstrom": [[7.66, 6.633, 0.0], [-7.66, 6.633, 0.0], [0.0, 0.0, 27.534]], "elements": ["F", "F", "F", "F", "F", "F", "F", "F", "Ca", "Ca", "Ca", "Ca", "Ca", "Ca", "Ca", "Ca", "F", "F", "F", "F", "F", "F", "F", "F", "F", "F", "F", "F", "F", "F", "F", "F", "Ca", "Ca", "Ca", "Ca", "Ca", "Ca", "Ca", "Ca", "F", "F", "F", "F", "F", "F", "F", "F", "F", "F", "F", "F", "F", "F", "F", "F", "Ca", "Ca", "Ca", "Ca", "Ca", "Ca", "Ca", "Ca", "F", "F", "F", "F", "F", "F", "F", "F", "Al", "Al", "Al", "Al", "Al", "Al", "Al", "Al", "Ru", "Ru", "Ru", "Ru", "Ru", "Ru", "Ru", "Ru", "Al", "Al", "Al", "Al", "Al", "Al", "Al", "Al", "Ru", "Ru", "Ru", "Ru", "Ru", "Ru", "Ru", "Ru", "Al", "Al", "Al", "Al", "Al", "Al", "Al", "Al", "Ru", "Ru", "Ru", "Ru", "Ru", "Ru", "Ru", "Ru", "Al", "Al", "Al", "Al", "Al", "Al", "Al", "Al", "Ru", "Ru", "Ru", "Ru", "Ru", "Ru", "Ru", "Ru"], "positions_angstrom": [[0.004, 8.845, 5.5], [-5.74, 5.528, 5.5], [1.919, 5.528, 5.5], [3.834, 8.845, 5.5], [-1.91, 5.528, 5.5], [-3.825, 8.845, 5.5], [5.749, 5.528, 5.5], [0.004, 2.212, 5.5], [-1.914, 7.737, 6.313], [0.001, 11.054, 6.313], [0.001, 4.42, 6.313], [1.916, 7.737, 6.313], [-3.828, 4.42, 6.313], [-5.743, 7.737, 6.313], [3.831, 4.42, 6.313], [5.746, 7.737, 6.313], [-3.827, 6.633, 7.116], [-1.912, 9.95, 7.116], [-1.912, 3.316, 7.116], [0.002, 6.633, 7.116], [1.917, 9.95, 7.116], [-7.657, 6.633, 7.116], [1.917, 3.316, 7.116], [3.832, 6.633, 7.116], [-1.914, 7.739, 8.659], [0.001, 11.056, 8.659], [0.001, 4.422, 8.659], [1.916, 7.739, 8.659], [-3.829, 4.422, 8.659], [-5.744, 7.739, 8.659], [3.83, 4.422, 8.659], [5.745, 7.739, 8.659], [-3.83, 6.633, 9.454], [-1.915, 9.95, 9.454], [-1.915, 3.317, 9.454], [0.0, 6.633, 9.454], [1.915, 9.95, 9.454], [0.0, 0.0, 9.454], [1.915, 3.317, 9.454], [3.83, 6.633, 9.454], [-0.009, 8.844, 10.234], [-5.743, 5.522, 10.243], [1.916, 5.508, 10.245], [3.841, 8.844, 10.23], [-1.882, 5.565, 10.282], [-3.816, 8.834, 10.246], [5.718, 5.569, 10.271], [-0.014, 2.204, 10.25], [-3.858, 6.602, 11.815], [-1.889, 10.005, 11.772], [-1.955, 3.37, 11.78], [0.144, 6.705, 11.867], [1.917, 9.936, 11.769], [0.044, 13.238, 11.806], [1.923, 3.286, 11.771], [3.701, 6.711, 11.861], [-0.021, 8.895, 12.565], [-5.755, 5.519, 12.602], [1.909, 5.447, 12.587], [3.874, 8.898, 12.552], [-1.906, 5.551, 12.622], [-3.812, 8.843, 12.577], [5.74, 5.552, 12.591], [0.018, 2.203, 12.575], [-1.901, 7.773, 13.209], [0.008, 11.015, 13.402], [-0.03, 4.395, 13.234], [1.997, 8.173, 13.783], [-3.926, 4.409, 13.423], [-5.702, 7.806, 13.414], [3.85, 4.423, 13.242], [5.792, 7.755, 13.221], [-3.594, 6.873, 15.966], [3.079, 4.289, 15.88], [0.202, 3.473, 15.929], [-0.718, 7.692, 15.95], [-1.733, 11.828, 16.029], [2.102, 8.551, 15.691], [-6.493, 6.013, 15.994], [-2.654, 2.708, 15.994], [-4.489, 4.423, 15.794], [-5.562, 8.474, 15.765], [-0.822, 1.003, 15.88], [-1.637, 5.222, 15.981], [-2.632, 9.333, 15.922], [1.174, 5.966, 15.968], [0.177, 10.202, 15.827], [3.988, 6.81, 15.962], [-3.155, 4.767, 17.989], [-4.126, 8.9, 17.958], [-6.962, 8.089, 17.944], [-0.256, 5.613, 18.048], [-1.199, 9.758, 17.99], [2.601, 6.423, 18.032], [1.659, 10.59, 17.919], [5.47, 7.265, 18.01], [-5.047, 6.429, 18.005], [1.642, 3.929, 17.988], [-1.222, 3.113, 18.017], [-2.172, 7.277, 18.009], [-3.161, 11.378, 18.012], [0.726, 8.12, 17.953], [-0.268, 12.246, 18.026], [3.535, 8.915, 17.966], [-3.618, 6.849, 20.073], [3.084, 4.361, 20.073], [0.212, 3.532, 20.073], [-0.746, 7.678, 20.073], [-1.703, 11.824, 20.073], [2.127, 8.507, 20.073], [-6.49, 6.02, 20.073], [-2.661, 2.703, 20.073], [-4.576, 4.361, 20.073], [-5.533, 8.507, 20.073], [-0.746, 1.045, 20.073], [-1.703, 5.191, 20.073], [-2.661, 9.336, 20.073], [1.169, 6.02, 20.073], [0.212, 10.166, 20.073], [4.041, 6.849, 20.073], [-3.139, 4.776, 22.178], [-4.097, 8.922, 22.178], [-6.969, 8.093, 22.178], [-0.267, 5.605, 22.178], [-1.224, 9.751, 22.178], [2.605, 6.434, 22.178], [1.648, 10.58, 22.178], [5.478, 7.264, 22.178], [-5.054, 6.434, 22.178], [1.648, 3.947, 22.178], [-1.224, 3.118, 22.178], [-2.182, 7.264, 22.178], [-3.139, 11.409, 22.178], [0.69, 8.093, 22.178], [-0.267, 12.239, 22.178], [3.563, 8.922, 22.178]]}, "notes_on_the_results": {"warnings": ["The ceramic's top, from which the height is taken, is at its highest F, and 0.40 Å above the bare face's. Of the atoms in its outer 1 Å, 1 of 8 F has risen by 0.40 Å and 4 of 8 F have sunk by 0.14 to 0.17 Å. The rest have kept their heights within 0.1 Å."]}, "run_times": ["search of a film's placings with PET-MAD (136 atoms): 141 s on 16 vCPUs (AMD EPYC).", "r²SCAN+rVV10 relaxation of a slab, 5 runs (64 to 136 atoms): 42 to 859 s each on 16 vCPUs (AMD EPYC).", "r²SCAN+rVV10 levels of a slab (136 atoms): 105 s on 16 vCPUs (Intel Xeon)."]}